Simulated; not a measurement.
{"material": "CoAl(110) on Hf-ended SrHfO₃(101) (orthorhombic perovskite structure)", "family": "metal films on oxides and halides", "design": {"metal": "CoAl(110)", "substrate": "SrHfO3(101):Hf"}, "interface": "CoAl(110) on Hf-ended SrHfO₃(101) (orthorhombic perovskite structure)", "metal_structure": "caesium chloride", "model": "A clean film on a clean face, at 0 K. It is strained to a common cell with at least six of its atoms to a layer, and never to a smaller one or a multiple of that, even where the two lattices match, so it usually meets the face at many different sites. The work of adhesion is the work to part them, or twice the metal's surface energy if that is less. The contact angle follows from it by the Young–Dupré equation.", "method": "r²SCAN+rVV10 with PAW at 450 eV, in the DFT code. The learned potential PET-MAD searched for the face's reconstruction and the film's placing, and DFT relaxed the lowest that it found, with the ceramic's lower half held and the film's outer layers rigid. There is no dipole correction. Each material's crystal and surface energy, and an insulator's band edges, were calculated once beforehand, and aren't among this design's timed runs.", "check_against_measurements": {"summary": "The work of adhesion was compared with published wetting, mostly read at second hand (Harding 1970, Ogino 1973, Li 1992, Gladkikh 2015, and others). Nearly all is of liquid drops, whose works were divided by 0.78, the median ratio of the liquids' measured tensions to the calculated surface energies. On 46 pairs, changes were 0.73 J/m² off, against 0.84 for predicting none, but changes of substrate alone were no better than predicting none, and Fe, Co and Ni on silica came out about 1 J/m² too low. So the least change is supported only for a change of metal. A single contact angle, fitted to all pairs, does better, at 0.60. Pairs that reacted in the laboratory were left out, though some are allowed here, such as Ti on MgO. The angle was not scored, and the height and the barrier are unchecked. Three pairs that were found later, on Y₂O₃ and BaTiO₃, were missed by 0.4 to 0.6 J/m², and leave those figures nearly as they are. Only 16 of the listed crystals were compared, so the rest are unchecked, as are films of Sb, Bi and compounds.", "properties": {"work of adhesion": {"bar": "missed, with an error in a change of 0.73 J/m² where at most 0.45 was allowed, and 73% of signs right where 80% were needed", "least_change_taken_as_resolved": "0.8 J/m²"}}, "failed": {"a work of adhesion's change between two substrates": "an error in a change of 0.68 J/m², against a bar of 0.45 and 0.60 for predicting no change"}}, "warnings": ["This face's ending names its highest atoms, or an ionic crystal's highest cation, which needn't make up its whole outer plane.", "The film is perfectly ordered, and none of its elements is let gather at a face. Its contact angle is only formal."], "work_of_adhesion_J_per_m2": 1.79, "work_to_part_J_per_m2": 1.79, "work_to_part_before_sides_relax_J_per_m2": 2.66, "work_to_part_by_PET_MAD_J_per_m2": 1.29, "given_back_as_sides_relax_J_per_m2": {"film": 0.22, "ceramic": 0.65}, "contact_angle_degrees": 109, "metal_surface_energy_J_per_m2": 2.67, "ceramic_surface_energy_mean_of_both_faces_J_per_m2": 1.5, "first_layer_above_highest_ceramic_atom_angstrom": 2.09, "first_layer_to_nearest_ceramic_atom": {"Al–O": {"least_angstrom": 1.89, "mean_angstrom": 2.48, "film_atoms": 6, "film_atoms_near_the_least": 3, "near_means_within_angstrom": 0.35}, "Al–Hf": {"least_angstrom": 3.02, "mean_angstrom": 3.26, "film_atoms": 6, "film_atoms_near_the_least": 4, "near_means_within_angstrom": 0.35}, "Al–Sr": {"least_angstrom": 4.28, "mean_angstrom": 4.39, "film_atoms": 6, "film_atoms_near_the_least": 6, "near_means_within_angstrom": 0.35}, "Co–O": {"least_angstrom": 1.99, "mean_angstrom": 2.82, "film_atoms": 6, "film_atoms_near_the_least": 2, "near_means_within_angstrom": 0.35}, "Co–Hf": {"least_angstrom": 2.66, "mean_angstrom": 2.81, "film_atoms": 6, "film_atoms_near_the_least": 4, "near_means_within_angstrom": 0.35}, "Co–Sr": {"least_angstrom": 4.56, "mean_angstrom": 5.0, "film_atoms": 6, "film_atoms_near_the_least": 2, "near_means_within_angstrom": 0.35}}, "in_the_top_angstrom_of_a_cell_of_the_bare_face": "8 O and 4 Hf", "area_angstrom2": 66.4, "film_principal_strains": [0.0213, -0.0351], "angle_as_laid_between_film_shortest_in_plane_bond_and_face_shortest_repeat_degrees": 33.7, "k_mesh": [3, 3, 1], "electron_barrier_with_HSE06_edges_eV": 2.89, "ceramic_HSE06_gap_on_its_mesh_eV": 5.88, "barrier_range_over_the_middle_atoms_eV": 0.24, "barrier_definition": "The bulk's HSE06 conduction edge, lined up on the electrostatic potential at the slab's middle atoms, less the slab's r²SCAN+rVV10 Fermi level. The range is the span of those atoms' line-ups. That span is between single sites of a thin, relaxed slab, and isn't the mean's error. In 173 test designs the innermost atoms alone moved the mean by at most about 0.25 eV.", "bulk_HSE06_and_r2SCAN_edges_seconds_on_16_CPUs": 79, "crystals": ["SrHfO₃ is indexed in Pnma, with a = 5.781 Å, b = 8.139 Å, c = 5.754 Å, as DFT relaxed it. It started from the Materials Project's entry mp-3378, which PET-MAD relaxed first.", "CoAl is indexed in Pm-3m, with a = 2.818 Å, as DFT relaxed it. It started from the Materials Project's entry mp-284, which PET-MAD relaxed first."], "structure_relaxed_by_PET_MAD": {"cell_angstrom": [[0.0, -8.139, 0.0], [8.156, 0.0, 0.0], [0.0, 0.0, 29.637]], "elements": ["O", "O", "O", "O", "Hf", "Hf", "Hf", "Hf", "O", "O", "O", "O", "Sr", "Sr", "O", "O", "O", "O", "Sr", "Sr", "O", "O", "O", "O", "Hf", "Hf", "Hf", "Hf", "O", "O", "O", "O", "Sr", "Sr", "O", "O", "O", "O", "Sr", "Sr", "O", "O", "O", "O", "Hf", "Hf", "Hf", "Hf", "O", "O", "O", "O", "Sr", "Sr", "O", "O", "O", "O", "Sr", "Sr", "Al", "Al", "Al", "Al", "Al", "Al", "Co", "Co", "Co", "Co", "Co", "Co", "Al", "Al", "Al", "Al", "Al", "Al", "Co", "Co", "Co", "Co", "Co", "Co", "Al", "Al", "Al", "Al", "Al", "Al", "Co", "Co", "Co", "Co", "Co", "Co", "Al", "Al", "Al", "Al", "Al", "Al", "Co", "Co", "Co", "Co", "Co", "Co"], "positions_angstrom": [[2.361, -2.039, 15.928], [4.115, -4.238, 15.997], [4.116, -7.982, 15.998], [6.177, -6.108, 15.948], [2.01, 0.029, 15.708], [6.208, -8.199, 15.697], [6.206, -4.019, 15.696], [2.009, -4.107, 15.708], [5.974, -2.039, 15.374], [0.035, -0.112, 15.154], [0.034, -3.963, 15.154], [1.981, -6.108, 15.281], [4.064, -6.107, 13.858], [-0.067, -6.107, 13.713], [2.379, -3.786, 13.69], [2.38, -0.286, 13.689], [5.849, -7.851, 13.692], [5.848, -4.362, 13.691], [0.161, -2.038, 13.56], [4.173, -2.036, 13.649], [6.362, -2.036, 11.999], [0.046, -4.343, 11.876], [0.047, -7.869, 11.875], [2.414, -6.105, 11.877], [6.154, -0.012, 11.63], [2.096, 0.002, 11.634], [2.096, -4.073, 11.634], [6.154, -4.061, 11.63], [1.763, -2.035, 11.415], [4.124, -0.279, 11.352], [4.124, -3.794, 11.351], [5.966, -6.105, 11.303], [8.139, -6.105, 9.743], [4.013, -6.105, 9.701], [6.409, -3.755, 9.592], [6.409, -0.316, 9.592], [1.866, -7.838, 9.585], [1.866, -4.372, 9.586], [4.247, -2.035, 9.549], [0.141, -2.035, 9.475], [2.399, -2.035, 7.832], [4.136, -4.447, 7.738], [4.136, -7.763, 7.739], [6.572, -6.105, 7.79], [2.1, -8.119, 7.498], [2.1, -4.092, 7.498], [6.171, -0.013, 7.513], [6.171, -4.058, 7.513], [5.749, -2.035, 7.35], [0.062, -0.373, 7.348], [0.062, -3.698, 7.348], [1.788, -6.105, 7.154], [4.154, -6.105, 5.717], [7.92, -6.105, 5.688], [2.281, -3.724, 5.5], [2.281, -0.348, 5.5], [6.045, -7.808, 5.519], [6.045, -4.402, 5.519], [0.37, -2.035, 5.574], [4.061, -2.036, 5.59], [8.302, -6.111, 18.093], [8.258, -10.179, 18.092], [10.947, -6.11, 18.128], [10.912, -10.179, 17.779], [13.816, -6.108, 17.797], [13.742, -10.18, 18.062], [9.591, -8.128, 18.302], [9.589, -4.09, 18.302], [12.343, -8.123, 17.988], [12.34, -4.092, 17.987], [15.109, -8.169, 18.293], [15.111, -4.049, 18.293], [8.272, -8.149, 20.216], [8.271, -4.076, 20.216], [11.019, -8.147, 20.12], [11.019, -4.078, 20.12], [13.688, -8.147, 20.112], [13.688, -4.078, 20.11], [9.642, -6.112, 20.198], [9.657, -10.182, 20.144], [12.374, -6.113, 20.108], [12.335, -10.182, 20.089], [15.052, -6.112, 20.141], [15.057, -10.182, 20.183], [8.275, -6.113, 22.145], [8.275, -10.183, 22.145], [10.994, -6.113, 22.145], [10.994, -10.183, 22.145], [13.712, -6.113, 22.145], [13.712, -10.183, 22.145], [9.634, -8.148, 22.145], [9.634, -4.078, 22.145], [12.353, -8.148, 22.145], [12.353, -4.078, 22.145], [15.072, -8.148, 22.145], [15.072, -4.078, 22.145], [8.275, -8.148, 24.137], [8.275, -4.078, 24.137], [10.994, -8.148, 24.137], [10.994, -4.078, 24.137], [13.712, -8.148, 24.137], [13.712, -4.078, 24.137], [9.634, -6.113, 24.137], [9.634, -10.183, 24.137], [12.353, -6.113, 24.137], [12.353, -10.183, 24.137], [15.072, -6.113, 24.137], [15.072, -10.183, 24.137]]}, "structure_relaxed_by_DFT": {"cell_angstrom": [[0.0, -8.139, 0.0], [8.156, 0.0, 0.0], [0.0, 0.0, 29.637]], "elements": ["O", "O", "O", "O", "Hf", "Hf", "Hf", "Hf", "O", "O", "O", "O", "Sr", "Sr", "O", "O", "O", "O", "Sr", "Sr", "O", "O", "O", "O", "Hf", "Hf", "Hf", "Hf", "O", "O", "O", "O", "Sr", "Sr", "O", "O", "O", "O", "Sr", "Sr", "O", "O", "O", "O", "Hf", "Hf", "Hf", "Hf", "O", "O", "O", "O", "Sr", "Sr", "O", "O", "O", "O", "Sr", "Sr", "Al", "Al", "Al", "Al", "Al", "Al", "Co", "Co", "Co", "Co", "Co", "Co", "Al", "Al", "Al", "Al", "Al", "Al", "Co", "Co", "Co", "Co", "Co", "Co", "Al", "Al", "Al", "Al", "Al", "Al", "Co", "Co", "Co", "Co", "Co", "Co", "Al", "Al", "Al", "Al", "Al", "Al", "Co", "Co", "Co", "Co", "Co", "Co"], "positions_angstrom": [[2.364, -2.037, 15.941], [4.096, -4.245, 15.972], [4.096, -7.967, 15.963], [6.149, -6.107, 15.953], [1.99, 0.021, 15.691], [6.228, -8.151, 15.681], [6.228, -4.064, 15.682], [1.99, -4.096, 15.692], [5.819, -2.038, 15.834], [0.014, -0.139, 15.064], [0.014, -3.935, 15.065], [1.96, -6.107, 15.299], [4.057, -6.108, 13.862], [0.006, -6.106, 13.641], [2.389, -3.769, 13.677], [2.387, -0.304, 13.676], [5.794, -7.939, 13.705], [5.792, -4.275, 13.706], [0.245, -2.037, 13.468], [4.189, -2.036, 13.749], [6.359, -2.036, 12.006], [0.049, -4.314, 11.865], [0.049, -7.898, 11.864], [2.372, -6.106, 11.907], [6.155, -0.023, 11.621], [2.115, -0.001, 11.616], [2.115, -4.071, 11.617], [6.155, -4.05, 11.622], [1.789, -2.036, 11.395], [4.129, -0.248, 11.32], [4.129, -3.824, 11.32], [5.98, -6.106, 11.38], [8.139, -6.105, 9.743], [4.013, -6.105, 9.701], [6.409, -3.755, 9.592], [6.409, -0.316, 9.592], [1.866, -7.838, 9.585], [1.866, -4.372, 9.586], [4.247, -2.035, 9.549], [0.141, -2.035, 9.475], [2.399, -2.035, 7.832], [4.136, -4.447, 7.738], [4.136, -7.763, 7.739], [6.572, -6.105, 7.79], [2.1, -8.119, 7.498], [2.1, -4.092, 7.498], [6.171, -0.013, 7.513], [6.171, -4.058, 7.513], [5.749, -2.035, 7.35], [0.062, -0.373, 7.348], [0.062, -3.698, 7.348], [1.788, -6.105, 7.154], [4.154, -6.105, 5.717], [7.92, -6.105, 5.688], [2.281, -3.724, 5.5], [2.281, -0.348, 5.5], [6.045, -7.808, 5.519], [6.045, -4.402, 5.519], [0.37, -2.035, 5.574], [4.061, -2.036, 5.59], [8.304, -6.11, 18.045], [8.275, -10.18, 18.057], [10.931, -6.11, 18.108], [10.914, -10.178, 17.792], [13.808, -6.11, 17.836], [13.764, -10.178, 17.836], [9.532, -8.13, 18.281], [9.533, -4.089, 18.281], [12.332, -8.106, 17.955], [12.332, -4.112, 17.959], [15.181, -8.155, 18.273], [15.18, -4.064, 18.274], [8.273, -8.153, 20.22], [8.273, -4.074, 20.22], [11.015, -8.152, 20.077], [11.015, -4.075, 20.079], [13.693, -8.151, 20.059], [13.693, -4.076, 20.06], [9.64, -6.113, 20.172], [9.657, -10.183, 20.113], [12.373, -6.114, 20.072], [12.35, -10.183, 20.008], [15.058, -6.113, 20.115], [15.047, -10.183, 20.124], [8.276, -6.114, 22.12], [8.276, -10.184, 22.12], [10.994, -6.114, 22.12], [10.994, -10.184, 22.12], [13.713, -6.114, 22.12], [13.713, -10.184, 22.12], [9.635, -8.149, 22.12], [9.635, -4.08, 22.12], [12.354, -8.149, 22.12], [12.354, -4.08, 22.12], [15.073, -8.149, 22.12], [15.073, -4.08, 22.12], [8.276, -8.149, 24.112], [8.276, -4.08, 24.112], [10.994, -8.149, 24.112], [10.994, -4.08, 24.112], [13.713, -8.149, 24.112], [13.713, -4.08, 24.112], [9.635, -6.114, 24.112], [9.635, -10.184, 24.112], [12.354, -6.114, 24.112], [12.354, -10.184, 24.112], [15.073, -6.114, 24.112], [15.073, -10.184, 24.112]]}, "run_times": ["search of a film's placings with PET-MAD (108 atoms): 131 s on 16 vCPUs (AMD EPYC).", "r²SCAN+rVV10 relaxation of a slab, 5 runs (48 to 108 atoms): 35 to 1,259 s each on 16 vCPUs (AMD EPYC, Intel Xeon).", "r²SCAN+rVV10 levels of a slab (108 atoms): 132 s on 16 vCPUs (Intel Xeon)."]}